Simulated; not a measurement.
{"title": "Selective deposition: HfCp(NMe₂)₃ [(cyclopentadienyl)tris(dimethylamido)hafnium] on a layer of the inhibitor PhNMe₂ [N,N-dimethylaniline] on bare W(110)", "layer": {"each_molecule_binds_by": "PhNMe₂ → C₈H₁₀N* + ½ H₂", "molecules_in_the_full_cell": 3, "molecules_per_nm2": 2.0, "note": "The layer is taken as given here, whether or not it would form and last at a process's temperature."}, "notation": "A star marks what is bound to the surface, and an inhibitor's group is written as its formula in square brackets.", "series": [{"series": "Selective deposition: HfCp(NMe₂)₃ [(cyclopentadienyl)tris(dimethylamido)hafnium] on a layer of PhNMe₂ [N,N-dimethylaniline] on each surface", "what_changes": "the surface"}, {"series": "Selective deposition: each precursor on a layer of PhNMe₂ [N,N-dimethylaniline] on bare W(110)", "what_changes": "the precursor"}, {"series": "Selective deposition: HfCp(NMe₂)₃ [(cyclopentadienyl)tris(dimethylamido)hafnium] on a layer of each inhibitor on bare W(110)", "what_changes": "the inhibitor"}], "method": {"slab": "The slab was cut from the bulk crystal, with 4 atomic layers. The lowest 2 are held at the bulk's places. Its pattern was then repeated in a wider cell. Learned potentials proposed the layer's packing. For this record DFT relaxed all but the 42 held atoms of the slab's 141 (W₈₄C₂₄H₃₀N₃), in a periodic cell of 12.94 by 12.94 Å at 118° (1.48 nm²) that is 30 Å high. Those atoms and that height are the full layer's.", "dft": "Plane-wave PAW DFT, with a cutoff of 510 eV (around which the plane waves fade out), a 2×2 mesh of k-points shifted from Γ by 0.5 and 0.5 of a step, Gaussian smearing of 0.2 eV and a dipole correction. Each gas is one molecule in a box, at the same cutoff. Structures were converged on r²SCAN+rVV10's own forces, to 0.05 eV/Å, or at worst 0.1, unless a doubt says otherwise, by our optimiser, in which a learned potential only chooses the next point. Each energy is then a single point with a search for lower electronic states, magnetic ones included. The values in optB88-vdW and rev-vdW-DF2 are such single points on r²SCAN+rVV10's structures, and not those methods' own minima or saddles.", "search": "The structures were proposed by the potential PET-MAD (PET-MAD-S 1.6, learned from r²SCAN without spin), with D3(BJ) added. For binding, the whole precursor was dropped on the layer from up to 32 starts, and the lowest were briefly annealed with the layer. A reaction's own start counts as bound too, unless the potential's way in to it has a hump that would hinder it. A lower start behind such a hump is noted, or listed as a reaction if it binds by over 1.8 eV. Each search's energies count from the lowest, in DFT, of a few forms of the layer alone, among them any lower one that it had itself made. These reactions were searched, unless a note says otherwise: the sort that is fastest on the clean face and up to two others, at the roomiest places that the layer leaves, and the likeliest of a few sorts of attack on the inhibitor. For each, the precursor was lowered into the layer from up to 32 starts, held with its bonds half made, and annealed. The lowest structures were climbed to saddles, or scanned along those bonds. Where the top was low, the precursor was also drawn back out by stages, to look for a higher point on its way in. DFT then converged the best path's top and its products, but didn't follow the path between them. A saddle has a negative curvature in DFT along the reacting bonds, and may have soft unstable motions besides. Where none was reached, the top is a structure that springs held, without the springs' energy, which can lie above or below the true saddle. Where the way in has a top too, the values are for the one whose free energy at 500 K is estimated to be higher, and each rate takes whichever is higher by its own method and temperature. A second learned potential also annealed some of the best structures, and its structure is used where DFT found that clearly lower. A lower pose or path, or another reaction altogether, may exist.", "states": "All of these are r²SCAN+rVV10's, unless a key names another method. An atom's number is its place in the cell, and a bonded neighbour is any atom within about 1.3 times the sum of the covalent radii, which at a saddle can be a mere contact. Energies count from the surface before the step, with any arriving gas far away. Atoms' moments are Hirshfeld's. The dipole is the whole cell's, and is positive where its positive end is on top. The room above a site is the mean distance to the inhibitors' nearest heavy atom from points 1.5, 3 and 4.5 Å above it, each counted up to 6 Å. Positions are those of the precursor and the atoms that hold it, with the vacuum along +z.", "rates": "Rates are by transition-state theory, from each named method's energies on r²SCAN+rVV10's structures, with a value for each temperature. The spread is the range of the methods' logarithms. rev-vdW-DF2 and optB88-vdW are close kin, so their agreement shows little. Gases are ideal, with their translation, rigid rotation, symmetry number and spin. Estimated vibrations come from a rule of ours, which turns a gas's rigid motions into soft vibrations and is fitted to calculated ones, so their prefactors are only typical ones. On 919 calculated states, most of them outside that fit, it misses the free energy's thermal part by 12% on average (about 13-fold in a rate at 280 °C), and by far more with bulky ligands, so it's shifted to match a like calculated state where there is one. For a bulky precursor that is bonded or reacting on an insulator's layer, that shift instead comes from fits of ours to how tightly its structure is held, made on about 4,000 calculated states. With each face left out in turn, they miss those states' thermal part by 5% on average (about threefold in a rate at 250 °C). They're less sure in the most crowded states, and at a top that is no saddle. On a conductor's layer the same fits are used, and are less sure, since they were made on insulators. They're corrected there by half of their mean miss on the clean face, for that precursor or else for others. Every site is taken to cover 0.2 nm², to match the calculated one, to ignore its neighbours and to trap each molecule that strikes it while it's empty. Desorption follows from that by detailed balance. “At once” marks a constant over kT/h, about 10¹³ s⁻¹, where this theory fails and no spread is given. A reaction's rate is how fast an unreacted site is converted for good, if that were its only reaction. A product can fall back until its by-product leaves, or until a further step uses it up, which is assumed to take a second. Only the time that a site spends unreacted is counted, so a rate can exceed that step's. An H atom that splits off an arriving molecule on a metal is assumed not to return. The rate includes the wait for a molecule, so it can't exceed the collisions, and methods that all reach that limit may still differ on the barrier. Tunnelling, other conformers and a weakly bound molecule's free gliding are left out, so the spread isn't the whole error. These are single steps on an ideal face, and not rates of growth."}, "known_errors": ["This method's transition states missed our check against measurements: r²SCAN+rVV10 put 18 of 19, mostly of small molecules on silicon and metals, lower against the gas than experiments do, and was off by 0.38 eV on average (76% of their mean size, or 3.7 decades in a rate at 250 °C), and rev-vdW-DF2 by 0.30 eV (59%). A second check judged r²SCAN+rVV10's mean errors by pass marks that we fixed beforehand. Its measurements are mostly of small molecules, and its desorptions mostly of weakly bound ones, near 200 K. The 55 free-energy barriers to desorption from metals were 22% off, mostly too high, which passes, but is no better than guessing one value for all (rev-vdW-DF2 was 30% off, mostly too low, and misses). Without Au and Ag r²SCAN+rVV10's error is 32%, which would miss. The 31 on bare oxides and graphite were 18% off, which passes (rev-vdW-DF2 was 29% off, and misses). The 20 prefactors of desorption were 1.5 decades off, mostly too high, which only just passes, but is no better than guessing one value for all. The 16 free-energy barriers to a first reaction on metals were 26% off, mostly too low, which misses (rev-vdW-DF2 was 26% off, mostly too low, and misses). The 14 free-energy barriers to a layer's decomposition on metals were 51% off, mostly too high, which misses, and is no better than guessing one value for all (rev-vdW-DF2 was 50% off, and misses). The worst was four times too high, in a perfect layer that left its fragments no free site, and 3 more layers gave no value. The 10 chances that a precursor reacts at a collision were 4.2 decades off, too high in 8, which misses, and is no better than guessing one value for all (rev-vdW-DF2 was 4.0 decades off, too high in 8, and misses). About half of those references are our estimates from the dose that saturates a face, whereas the calculation is for its best site. The 12 chances that H₂ or CH₄ reacts at a collision with a metal were 1.6 decades off, too high in 12, which passes (rev-vdW-DF2 was 1.0 decades off, too high in 10, and passes). The 43 full layers' densities were 27% off, which misses. On metals the outcome was right for 42 of 43 molecules that react on heating, and 18 of 27 that leave whole, which misses. Another 5 of its slowest cases hadn't ended. No rate was checked for a precursor of Mo, Ru or Hf, on a native oxide, or for any precursor on a layer.", "The layer is one packing in a small periodic cell, on an ideal slab, and a missing molecule repeats in every cell. A real layer has a range of gaps, and boundaries and dirt, and can spread aside to make room. A co-reactant can also change it, as by hydrolysing a silane's remaining ligands. So these numbers don't say whether a real film grows. No barrier in a layer has been checked against a measurement.", "Forty cases on layers were searched again, from another seed and with twice the effort. In r²SCAN+rVV10, 76 bound states moved by 0.06 eV on average (5% of the binding), and three were lower by 0.2 to 0.9 eV. 126 reactions' tops moved by 0.15 eV (13% of their mean distance from the gas's level): 12 were lower by 0.2 to 1.3 eV, and 14 higher by 0.2 to 1.0. So the fastest rate at 250 °C moved over a hundredfold on 17 of 75 faces. Both searches share their potentials and their rules for sites, and can miss the same path.", "Outside the rates, energies are electronic ones, extrapolated to no smearing, with no zero-point, thermal or entropy terms and no spin–orbit coupling. They hold for this slab and coverage, and the slab's size wasn't varied for this case.", "These are calculated steps on ideal slabs, and no forecast of whether or where a film grows, even where the methods agree. A rule that we built on such steps called 22 of 50 published cases of selective deposition rightly (44%), where always saying “no selectivity” gets 25."], "on_the_full_layer": {"the_layer_alone": {"room_above_the_roomiest_site_Å": 2.4, "work_function_eV": 2.73, "dipole_e_Å": 1.9}, "binding": {"value": {"quantity": "adsorption energy of the whole precursor, which is negative where it binds", "eV": {"r²SCAN+rVV10": -0.94, "optB88-vdW": -1.1, "rev-vdW-DF2": -0.81}, "agreement": "The slab's 3 methods with dispersion agree on the sign, and span 0.29 eV, or 31% of r²SCAN+rVV10's value."}, "held_by": "no bond or hydrogen bond, going by distances", "shortest_distances_Å": {"its H to an inhibitor's H": 2.13}, "height_of_its_Hf_above_the_undisturbed_layer's_highest_heavy_atom_Å": 3.3, "bader_charge_of_the_bound_molecule_e": -0.01}, "reactions": [{"sort": "scission of one of its C–H bonds", "equation": "HfCp(NMe₂)₃ → C₁₁H₂₂HfN₃* + H*, by C–H scission", "outcome": "DFT converged a saddle, which in the learned potential leads from the whole precursor to the products. On the way in between the inhibitors, the potential found no hump that lay above both its own top of the reaction and a level 1.1 eV under the gas.", "doubts": ["Some of these results are doubtful; see the notes after them."], "values": [{"quantity": "energy of the saddle, from the layer and the gas apart", "eV": {"r²SCAN+rVV10": 0.8, "optB88-vdW": 0.65, "rev-vdW-DF2": 0.88}, "agreement": "The slab's 3 methods with dispersion agree on the sign, and span 0.23 eV, or 29% of r²SCAN+rVV10's value."}, {"quantity": "barrier, from the bound precursor to the saddle", "eV": {"r²SCAN+rVV10": 1.73, "optB88-vdW": 1.75, "rev-vdW-DF2": 1.7}, "agreement": "The slab's 3 methods with dispersion span 0.05 eV, or 3% of r²SCAN+rVV10's value."}, {"quantity": "that top less the same reaction's on the clean face, each from its own reactants apart, in its own cell and at its own best site, which needn't be the same one", "eV": {"r²SCAN+rVV10": 4.75, "optB88-vdW": 3.62, "rev-vdW-DF2": 4.21}, "agreement": "The slab's 3 methods with dispersion agree on the sign, and span 1.13 eV, or 24% of r²SCAN+rVV10's value."}, {"quantity": "reaction energy with all the products on the surface, from the layer and the gas apart", "eV": {"r²SCAN+rVV10": -0.06, "optB88-vdW": -0.1, "rev-vdW-DF2": 0.14}, "agreement": "The slab's 3 methods with dispersion disagree on the sign, and span 0.24 eV, about a value near zero."}], "states": [{"state": "the reaction's top", "energy_eV": 0.8, "lengths_Å": {"C164–H170": 1.9, "H170–W73": 2.04, "C164–W73": 3.93}, "height_of_its_Hf_above_the_undisturbed_layer's_highest_heavy_atom_Å": 3.1, "bonded_neighbours_Å": {"W73": "H170 2.04, 10 W at 2.69 to 3.16", "C164": "H169 1.08, H168 1.09, N163 1.36", "H170": "W73 2.04"}, "bader_charges_e": {"W73": 0.14, "C164": 0.44, "H170": -0.29}, "moments_muB": {"cell": 0.39, "W73": 0.04, "C164": 0.19, "H170": -0.01}, "work_function_eV": 2.38, "dipole_e_Å": 2.19}, {"state": "the products on the surface", "energy_eV": -0.06, "lengths_Å": {"C164–H170": 4.01, "H170–W73": 1.86, "C164–W73": 4.64}, "height_of_its_Hf_above_the_undisturbed_layer's_highest_heavy_atom_Å": 3.4, "bonded_neighbours_Å": {"W73": "H170 1.86, 10 W at 2.63 to 3.16", "C164": "H169 1.08, H168 1.08, N163 1.35", "H170": "W73 1.86, W77 1.89"}, "bader_charges_e": {"W73": 0.16, "C164": 0.39, "H170": -0.48}, "moments_muB": {"cell": 0.86, "W73": -0.01, "C164": 0.44, "H170": 0.0}, "work_function_eV": 2.39, "dipole_e_Å": 2.17}], "positions_Å": {"the reaction's top": "W73 7.53 3.24 12.66; Hf142 6.58 3.47 19.11; C143 5.13 2.32 20.84; C144 5.61 1.28 20.02; C145 7.01 1.19 20.19; C146 7.39 2.18 21.13; C147 6.23 2.88 21.53; H148 4.10 2.64 20.92; H149 5.02 0.66 19.36; H150 7.67 0.49 19.70; H151 8.40 2.37 21.48; H152 6.19 3.69 22.24; C153 3.72 3.27 17.94; N154 4.85 4.12 18.28; C155 4.45 5.52 18.21; H156 2.89 3.38 18.65; H157 3.34 3.52 16.94; H158 4.01 2.21 17.92; H159 5.29 6.18 18.43; H160 4.08 5.77 17.20; H161 3.64 5.74 18.92; C162 9.04 2.25 17.83; N163 7.68 2.65 17.51; C164 7.12 2.10 16.39; H165 9.24 2.43 18.90; H166 9.21 1.19 17.62; H167 9.77 2.83 17.26; H168 7.48 1.12 16.11; H169 6.06 2.27 16.29; H170 7.30 2.53 14.56; C171 8.89 5.60 19.13; N172 7.57 5.19 19.57; C173 7.04 6.10 20.56; H174 9.60 5.63 19.97; H175 9.28 4.91 18.38; H176 8.86 6.60 18.68; H177 7.66 6.13 21.47; H178 6.03 5.81 20.86; H179 6.98 7.12 20.17"}, "notes_on_the_results": {"doubts": ["Its product has a HfC₁₁H₂₂N₃ with no bond to the face or the layer. Whether that would stay wasn't calculated."]}}, {"sort": "scission of its Hf–NMe₂ bond", "equation": "HfCp(NMe₂)₃ → Hf(C₅H₅)(NMe₂)₂* + NMe₂*"}], "not_searched": ["No attack on the inhibitor was searched, since none of the usual sorts suits it and this precursor.", "The clean face's reaction HfCp(NMe₂)₃ → Hf(NMe₂)₃* + C₅H₅* wasn't searched here."], "rates": {"celsius": [150, 250, 350], "gas_pressure_Pa": 10, "log10_collisions_with_a_site_per_second": [4.1, 4.1, 4.0], "the_whole_molecule": {"vibrations": "estimated", "entropy_of_adsorption_J_per_mol_K_at_250_C_and_1_bar": -215, "desorption": {"log10_prefactor_per_second_at_250_C": 19.1, "arrhenius_activation_energy_eV_at_250_C": {"r²SCAN+rVV10": 0.82, "rev-vdW-DF2": 0.7, "optB88-vdW": 0.99}, "log10_rate_constant_per_second": {"r²SCAN+rVV10": [9.3, 11.2, 12.4], "rev-vdW-DF2": [10.7, 12.4, "at once"], "optB88-vdW": [7.3, 9.6, 11.1], "spread": [3.4, 2.8, null]}}, "log10_share_of_sites_taken_if_it_did_not_react": {"r²SCAN+rVV10": [-5.2, -7.1, -8.4], "rev-vdW-DF2": [-6.6, -8.3, -9.4], "optB88-vdW": [-3.2, -5.5, -7.0], "spread": [3.4, 2.8, 2.4]}}, "reactions": [{"equation": "HfCp(NMe₂)₃ → C₁₁H₂₂HfN₃* + H*, by C–H scission", "note": "By r²SCAN+rVV10 at 150 °C its H could return within a second, so its rate holds only if that H is carried off.", "vibrations": "estimated", "over_its_transition_state_from_the_bound_molecule": {"log10_prefactor_per_second_at_250_C": 12.1, "arrhenius_activation_energy_eV_at_250_C": {"r²SCAN+rVV10": 1.53, "rev-vdW-DF2": 1.49, "optB88-vdW": 1.55}, "log10_rate_constant_per_second": {"r²SCAN+rVV10": [-6.1, -2.6, -0.2], "rev-vdW-DF2": [-5.6, -2.3, 0.1], "optB88-vdW": [-6.3, -2.8, -0.4], "spread": [0.7, 0.5, 0.5]}}, "log10_reverse_rate_constant_per_second": {"r²SCAN+rVV10": [0.9, 3.0, 4.4], "rev-vdW-DF2": [2.4, 4.1, 5.3], "optB88-vdW": [2.2, 4.0, 5.2], "spread": [1.5, 1.1, 0.9]}, "log10_chance_that_a_colliding_molecule_reacts_before_it_leaves": {"r²SCAN+rVV10": [-15.4, -13.8, -12.7], "rev-vdW-DF2": [-16.4, -14.6, -13.4], "optB88-vdW": [-13.6, -12.4, -11.5], "spread": [2.8, 2.2, 1.9]}, "log10_rate_per_site_per_second_if_it_were_the_only_reaction": {"r²SCAN+rVV10": [-11.2, -9.7, -8.6], "rev-vdW-DF2": [-12.2, -10.5, -9.3], "optB88-vdW": [-9.5, -8.3, -7.4], "spread": [2.7, 2.2, 1.9]}}, {"equation": "HfCp(NMe₂)₃ → Hf(C₅H₅)(NMe₂)₂* + NMe₂*"}]}}, "on_the_layer_with_one_molecule_missing": {"the_layer_alone": {"room_above_the_roomiest_site_Å": 4.7, "work_function_eV": 3.15, "dipole_e_Å": 1.55}, "binding": {"value": {"quantity": "adsorption energy of the whole precursor, which is negative where it binds", "eV": {"r²SCAN+rVV10": -2.15, "optB88-vdW": -1.76, "rev-vdW-DF2": -1.78}, "agreement": "The slab's 3 methods with dispersion agree on the sign, and span 0.39 eV, or 18% of r²SCAN+rVV10's value."}, "held_by": "bonding of its C to the face's W", "shortest_distances_Å": {"its C to the face's W": 2.15}, "height_of_its_Hf_above_the_undisturbed_layer's_highest_heavy_atom_Å": 1.0, "bader_charge_of_the_bound_molecule_e": -1.19}, "reactions": [{"sort": "scission of one of its C–H bonds", "equation": "HfCp(NMe₂)₃ → C₁₁H₂₂HfN₃* + H*, by C–H scission", "outcome": "DFT converged a saddle, which in the learned potential leads from the whole precursor to the products. On the way in between the inhibitors, the potential found no hump that lay above both its own top of the reaction and a level 1.1 eV under the gas.", "values": [{"quantity": "energy of the saddle, from the layer and the gas apart", "eV": {"r²SCAN+rVV10": -1.53, "optB88-vdW": -1.31, "rev-vdW-DF2": -1.22}, "agreement": "The slab's 3 methods with dispersion agree on the sign, and span 0.31 eV, or 20% of r²SCAN+rVV10's value."}, {"quantity": "barrier, from the bound precursor to the saddle", "eV": {"r²SCAN+rVV10": 0.62, "optB88-vdW": 0.45, "rev-vdW-DF2": 0.56}, "agreement": "The slab's 3 methods with dispersion span 0.17 eV, or 27% of r²SCAN+rVV10's value."}, {"quantity": "that top less the same reaction's on the clean face, each from its own reactants apart, in its own cell and at its own best site, which needn't be the same one", "eV": {"r²SCAN+rVV10": 2.42, "optB88-vdW": 1.66, "rev-vdW-DF2": 2.11}, "agreement": "The slab's 3 methods with dispersion agree on the sign, and span 0.76 eV, or 31% of r²SCAN+rVV10's value."}, {"quantity": "reaction energy with all the products on the surface, from the layer and the gas apart", "eV": {"r²SCAN+rVV10": -2.73, "optB88-vdW": -2.46, "rev-vdW-DF2": -2.33}, "agreement": "The slab's 3 methods with dispersion agree on the sign, and span 0.40 eV, or 15% of r²SCAN+rVV10's value."}], "states": [{"state": "the reaction's top", "energy_eV": -1.53, "lengths_Å": {"C124–H129": 1.51, "H129–W67": 1.83, "C124–W67": 2.2}, "height_of_its_Hf_above_the_undisturbed_layer's_highest_heavy_atom_Å": 1.1, "bonded_neighbours_Å": {"W67": "H129 1.83, C124 2.20, 10 W at 2.68 to 3.18", "C124": "C125 1.48, C128 1.49, W67 2.20, W83 2.52, W66 2.52, Hf123 2.66", "H129": "W67 1.83"}, "bader_charges_e": {"W67": 0.26, "C124": -0.49, "H129": -0.15}, "work_function_eV": 2.86, "dipole_e_Å": 1.79}, {"state": "the products on the surface", "energy_eV": -2.73, "lengths_Å": {"C124–H129": 2.66, "H129–W67": 2.02, "C124–W67": 2.15}, "height_of_its_Hf_above_the_undisturbed_layer's_highest_heavy_atom_Å": 1.0, "bonded_neighbours_Å": {"W67": "H129 2.02, C124 2.15, 10 W at 2.68 to 3.21", "C124": "C125 1.48, C128 1.49, W67 2.15, W83 2.50, W66 2.55, Hf123 2.58", "H129": "W72 1.89, W67 2.02, W71 2.06"}, "bader_charges_e": {"W67": 0.42, "C124": -0.61, "H129": -0.49}, "work_function_eV": 2.95, "dipole_e_Å": 1.72}], "positions_Å": {"the reaction's top": "W66 -0.63 8.17 12.70; W67 -0.73 10.96 12.71; W83 -3.25 9.82 12.71; Hf123 -1.23 10.33 17.04; C124 -1.43 9.81 14.44; C125 -0.77 8.67 15.13; C126 -1.71 8.05 16.03; C127 -2.90 8.77 16.01; C128 -2.77 9.87 15.08; H129 -0.64 11.09 14.53; H130 0.29 8.49 15.13; H131 -1.49 7.18 16.64; H132 -3.76 8.59 16.64; H133 -3.40 10.75 15.10; C134 -0.09 13.20 16.61; N135 -1.25 12.36 16.78; C136 -2.46 13.05 16.42; H137 0.05 13.49 15.55; H138 -0.18 14.12 17.20; H139 0.82 12.68 16.93; H140 -2.51 13.26 15.33; H141 -3.34 12.45 16.69; H142 -2.55 14.02 16.94; C143 0.91 9.81 19.27; N144 0.60 10.01 17.86; C145 1.81 10.00 17.07; H146 0.00 9.82 19.86; H147 1.42 8.85 19.43; H148 1.58 10.59 19.64; H149 2.36 9.05 17.18; H150 1.59 10.15 16.01; H151 2.50 10.80 17.37; C152 -2.85 8.97 19.30; N153 -2.39 10.21 18.71; C154 -2.82 11.33 19.52; H155 -3.95 8.91 19.35; H156 -2.49 8.10 18.73; H157 -2.48 8.86 20.33; H158 -2.42 11.26 20.54; H159 -3.92 11.36 19.61; H160 -2.48 12.27 19.09"}}], "not_searched": ["No further reaction was searched, since in the learned potential the precursor reacts freely with the face itself."], "rates": {"celsius": [150, 250, 350], "gas_pressure_Pa": 10, "log10_collisions_with_a_site_per_second": [4.1, 4.1, 4.0], "the_whole_molecule": {"vibrations": "estimated", "entropy_of_adsorption_J_per_mol_K_at_250_C_and_1_bar": -246, "desorption": {"log10_prefactor_per_second_at_250_C": 20.7, "arrhenius_activation_energy_eV_at_250_C": {"r²SCAN+rVV10": 2.19, "rev-vdW-DF2": 1.82, "optB88-vdW": 1.8}, "log10_rate_constant_per_second": {"r²SCAN+rVV10": [-5.5, -0.5, 2.9], "rev-vdW-DF2": [-1.1, 3.1, 5.9], "optB88-vdW": [-0.8, 3.3, 6.1], "spread": [4.7, 3.8, 3.2]}}, "log10_share_of_sites_taken_if_it_did_not_react": {"r²SCAN+rVV10": [0.0, 0.0, 0.0], "rev-vdW-DF2": [0.0, 0.0, -1.9], "optB88-vdW": [0.0, -0.1, -2.1], "spread": [0.0, 0.1, 2.1]}}, "reactions": [{"equation": "HfCp(NMe₂)₃ → C₁₁H₂₂HfN₃* + H*, by C–H scission", "vibrations": "estimated", "over_its_transition_state_from_the_bound_molecule": {"log10_prefactor_per_second_at_250_C": 14.0, "arrhenius_activation_energy_eV_at_250_C": {"r²SCAN+rVV10": 0.57, "rev-vdW-DF2": 0.51, "optB88-vdW": 0.4}, "log10_rate_constant_per_second": {"r²SCAN+rVV10": [7.1, 8.4, 9.3], "rev-vdW-DF2": [7.9, 9.0, 9.8], "optB88-vdW": [9.2, 10.1, 10.7], "spread": [2.1, 1.7, 1.4]}}, "log10_reverse_rate_constant_per_second": {"r²SCAN+rVV10": [-1.4, 1.4, 3.3], "rev-vdW-DF2": [-0.4, 2.2, 4.0], "optB88-vdW": [-0.8, 1.9, 3.7], "spread": [1.0, 0.8, 0.7]}, "log10_chance_that_a_colliding_molecule_reacts_before_it_leaves": {"r²SCAN+rVV10": [0.0, 0.0, 0.0], "rev-vdW-DF2": [0.0, 0.0, 0.0], "optB88-vdW": [0.0, 0.0, 0.0], "spread": [0.0, 0.0, 0.0]}, "log10_rate_per_site_per_second": {"r²SCAN+rVV10": [4.1, 4.1, 4.0], "rev-vdW-DF2": [4.1, 4.1, 4.0], "optB88-vdW": [4.1, 4.1, 4.0], "spread": [0.0, 0.0, 0.0]}}]}}, "run_times": ["annealing of the layer with the learned potential PET-MAD and D3(BJ), 2 runs (122 to 141 atoms): 258 to 484 s each on 16 vCPUs (AMD EPYC).", "search for the precursor's poses on the layer with the learned potential PET-MAD and D3(BJ), 2 runs (160 to 179 atoms): 730 to 1,522 s each on 16 vCPUs (AMD EPYC).", "search for the precursor's reaction in the layer with the learned potential PET-MAD and D3(BJ), 3 runs (160 to 179 atoms): 1,707 to 2,815 s each on 16 vCPUs (AMD EPYC, Intel Xeon).", "r²SCAN+rVV10 relaxation of a molecule in the DFT code, with the learned potential PET-MAD choosing the steps (38 atoms): 99 s on 16 vCPUs (AMD EPYC).", "r²SCAN+rVV10 single point of a molecule in the DFT code, with a search for lower electronic states (38 atoms): 65 s on 16 vCPUs (AMD EPYC).", "r²SCAN+rVV10 relaxation, with the learned potential PET-MAD choosing the steps, 10 runs (122 to 179 atoms): 65 to 1,224 s each on 16 vCPUs (AMD EPYC, Intel Xeon).", "anneals by molecular dynamics, and relaxations with a learned potential, and not DFT, 6 runs (160 to 179 atoms): 123 to 227 s each on one shared H100.", "r²SCAN+rVV10 single point, with a search for lower electronic states, 9 runs (122 to 179 atoms): 855 to 2,327 s each on 16 vCPUs (AMD EPYC, Intel Xeon).", "r²SCAN+rVV10 search for a saddle in the DFT code, with the learned potential PET-MAD choosing the steps, 3 runs (160 to 179 atoms): 684 to 766 s each on 16 vCPUs (AMD EPYC, Intel Xeon).", "r²SCAN+rVV10 relaxation, with the learned potential PET-MAD choosing the steps (179 atoms): 737 s on 32 vCPUs (Intel Xeon).", "r²SCAN+rVV10 single point, with a search for lower electronic states (179 atoms): 1,525 s on 32 vCPUs (Intel Xeon).", "r²SCAN+rVV10 held relaxation, with the learned potential PET-MAD choosing the steps (179 atoms): 411 s on 16 vCPUs (AMD EPYC).", "rev-vdW-DF2 single point, with a search for lower electronic states, 7 runs (122 to 179 atoms): 667 to 1,302 s each on 16 vCPUs (AMD EPYC, Intel Xeon).", "optB88-vdW single point, with a search for lower electronic states, 7 runs (122 to 179 atoms): 527 to 1,353 s each on 16 vCPUs (Intel Xeon).", "rev-vdW-DF2 single point of a molecule in the DFT code, with a search for lower electronic states (38 atoms): 35 s on 16 vCPUs (AMD EPYC).", "optB88-vdW single point of a molecule in the DFT code, with a search for lower electronic states (38 atoms): 25 s on 16 vCPUs (AMD EPYC).", "rev-vdW-DF2 single point, with a search for lower electronic states, 2 runs (179 atoms): 336 to 1,001 s each on 32 vCPUs (Intel Xeon).", "optB88-vdW single point, with a search for lower electronic states, 2 runs (179 atoms): 369 to 391 s each on 32 vCPUs (AMD EPYC)."]}